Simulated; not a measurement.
{"formula": "Li2CaNiF6", "space_group": "R3", "property": "relaxed structure and formation energy", "method": {"name": "r²SCAN+U (U = 2.4 eV on Ni)", "program": "dft", "known_error": "On oxides and halides with a U in our tests, it missed measured formation enthalpies by 0.03 eV per atom and volumes by 1% on average. Its competing phases and elements may have used any of our builds. Put on one zero, their energies agreed within 0.13 meV per atom in nine of ten, but about one magnetic run in fifty ended in another state."}, "notes": ["A learned potential took the relaxation's first steps, and DFT finished it. No distortion of lower symmetry was looked for, except any that an order of spins or orbitals brings, so the crystal may be unstable against one.", "The hull is built from a list of measured and predicted phases of these elements, in the same method. Most of those were relaxed by a learned potential and then loosely by DFT, which in a few left the potential's cell as it was.", "The energies of the metals with a U, and of O₂, F₂ and Cl₂, each have a shift that is fitted to measured formation enthalpies.", "In our tests on fluorides of Cr and Co, the method favoured the metal's higher valence by about 0.2 eV per metal atom, which bears on the energy above the hull.", "A label such as Li1 counts that element's sites, in the structure's order.", "The formation energy is relative to bcc Li, fcc Ca, Ni's fitted energy and F₂'s fitted energy.", "Our list of phases has no other structure of this formula, so none was compared.", "In our tests on five chlorides and bromides, the gap in r²SCAN with a U was up to 1.5 eV too narrow. We have tested no fluoride, whose gap may be several eV too narrow.", "r²SCAN+U can choose the wrong magnetic order, or give one to a crystal that really has none."], "caution": "Some of these results are doubtful; see the notes after them.", "values": {"formation_energy_eV_per_atom": -3.187, "energy_above_hull_meV_per_atom": 56, "band_gap_eV": 5.51, "gap_is_direct": true, "least_direct_gap_eV": 5.51, "density_g_per_cm3": 3.38, "volume_Å3_per_atom": 11.13, "magnetic_order": "ferromagnetic", "kind_of_order_is_decided_in_this_method": false, "net_moment_μB_per_formula_unit": 2.0, "dimensions_of_bonding": 3, "is_polar": true, "nearest_neighbours_Å": {"Li–F": 1.9, "Ni–F": 2.01, "Ca–F": 2.21}, "neighbours": {"Li1": "6 F (3 at 1.90 and 3 at 2.21 Å) [LiF₆ octahedron, uneven bonds, angles 82 to 102°]", "Li2": "6 F (3 at 1.92 and 3 at 2.27 Å) [LiF₆ octahedron, uneven bonds, angles 72 to 104°]", "Ca": "6 F (3 at 2.21 and 3 at 2.29 Å) [CaF₆ octahedron, angles 79 to 105°]", "Ni": "6 F (3 at 2.01 and 3 at 2.02 Å) [NiF₆ octahedron, angles 83 to 99°]", "F1": "2 Li at 1.92 and 2.21 Å, 1 Ni at 2.02 Å and 1 Ca at 2.29 Å", "F2": "2 Li at 1.90 and 2.27 Å, 1 Ni at 2.01 Å and 1 Ca at 2.21 Å"}, "shortest_distances_of_other_pairs_Å": {"Li–Ni": 2.97, "Li–Ca": 2.99, "Ca–Ni": 3.73, "Li–Li": 3.74}, "lowest_mixture_of_other_formulas": [{"formula": "LiF", "space_group": "Fm-3m", "share_of_atoms": 0.4, "formation_energy_eV_per_atom": -3.182, "structure_is_from": "the Materials Project"}, {"formula": "CaF2", "space_group": "Fm-3m", "share_of_atoms": 0.3, "formation_energy_eV_per_atom": -4.259, "structure_is_from": "the Materials Project"}, {"formula": "NiF2", "space_group": "P4_2/mnm", "share_of_atoms": 0.3, "formation_energy_eV_per_atom": -2.309, "structure_is_from": "the Materials Project"}], "energy_above_that_mixture_meV_per_atom": 56}, "structure": {"cell": {"a": 5.212, "c": 14.189}, "sites": [["Li", "3a", 0, 0, 0], ["Li", "3a", 0, 0, 0.4896], ["Ca", "3a", 0, 0, 0.2106], ["Ni", "3a", 0, 0, 0.6987], ["F", "9b", 0.0088, 0.3446, 0.7675], ["F", "9b", 0.0194, 0.6235, 0.2738]], "relaxed_in": "r²SCAN+U (U = 2.4 eV on Ni)", "before_relaxation": {"source": "a calculated one from the Alexandria database", "space_group": "R3", "cell": {"a": 5.29, "c": 14.448}, "sites": [["Li", "3a", 0, 0, 0], ["Li", "3a", 0, 0, 0.4894], ["Ca", "3a", 0, 0, 0.2091], ["Ni", "3a", 0, 0, 0.6984], ["F", "9b", 0.0116, 0.3428, 0.7678], ["F", "9b", 0.0223, 0.6308, 0.2745]]}}, "notes_on_the_results": {"notes": ["The lowest orders that were compared lie within 1 meV per magnetic atom of each other, so in this method the crystal would order only below about 10 K, if at all, unless other pairs of spins couple more strongly.", "Through its 6 F, Li1 shares a face with 1 Ca, edges with 3 Ni, and corners with 6 Li (Li–F–Li 129 to 140°) and 3 Ca. Through its 6 F, Li2 shares a face with 1 Ni, edges with 3 Ca, and corners with 6 Li (Li–F–Li 129 to 140°) and 3 Ni. Through its 6 F, Ca shares a face with 1 Li, edges with 3 Li, and corners with 3 Li and 6 Ni. Through its 6 F, Ni shares a face with 1 Li, edges with 3 Li, and corners with 3 Li and 6 Ca.", "The magnetic order is undecided, since the lowest states are too close to rank with confidence.", "Occupations of the d shells' natural orbitals, out of 1 for each spin, with U = 2.4 eV on Ni: Ni, majority 1.00 × 5 and minority 1.00 × 3, 0.10 × 2.", "The band gap is direct, at the zone-boundary point k = (0, 0.5, 1). Both edges of the gap belong to the minority spin. Here k is in the reciprocal axes of the conventional cell."]}, "run_times": {"relaxation_and_ground_state": ["The learned potential PET-OMat, first guess at the structure, which DFT may not use (10 atoms): 6 s on 4 vCPUs (AMD EPYC).", "r²SCAN+U single point, 6 runs (spin-polarised): from 11 s (10 atoms, 4×4×4 k-mesh, light settings) to 42 s (10 atoms, 7×7×7 k-mesh) on 4 vCPUs (Intel Xeon), summing to 2.4 min.", "r²SCAN+U single point, 2 runs (spin-polarised): 13 s (10 atoms, 8×8×8 k-mesh) and 22 s (20 atoms, 256 k-points) on 16 vCPUs.", "r²SCAN+U relaxation (10 atoms, 98 k-points, spin-polarised, 6 steps): 5 s on 16 vCPUs (AMD EPYC).", "r²SCAN+U single point (10 atoms, 4×4×4 k-mesh, light settings): 10 s on 4 vCPUs (Intel Xeon).", "r²SCAN+U single point with band energies, 2 runs (10 atoms, 8×8×8 k-mesh, spin-polarised): 13 s (bands at 30 k-points) and 16 s (bands at 91 k-points) on 16 vCPUs (Intel Xeon).", "Together these used 29 vCPU-minutes."]}}